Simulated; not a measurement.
{"formula": "YSc3O6", "space_group": "P2_1/m", "property": "point defect", "of": {"defect": "interstitial H"}, "method": {"name": "HSE06 supercell at one k-point, with the atoms held where r²SCAN left them after a search in PBEsol, and corrected for its size", "program": "VASP 6.6.1, with our DFT code for the band gap and the permittivities, and pydefect 0.10.1 for the correction", "known_error": "Hydrogen's levels were 0.09 eV from measured ones on average in eight semiconductors, though in wide gaps it came out deep where a shallow state is also seen."}, "notes": ["Charges from +1 to −1 were calculated, in a supercell of 80 atoms whose images lie 10.2 Å apart. There, at one mean-value k-point, away from Γ, VASP relaxed eleven defect structures with PBEsol, and then, with r²SCAN, the best at each charge that the defect held. A relaxation stops, often at its first step in the second functional, once it is predicted to gain under 4 meV more in the first or 8 meV in the second, and that gain is counted. One that runs out of steps may have up to 50 meV left. The size correction (after Kumagai and Oba) uses a static permittivity of 18 to 22 by axis.", "Only its likeliest places were calculated, so a lower one may have been missed. Only the nearest neighbours are listed, so longer bonds may be left out.", "The remaining notes are on the crystal's structure and ground state.", "The gap in r²SCAN is typically 20 to 30% too narrow, by our tests."], "caution": "Some of these results are doubtful; see the notes after them.", "values": {"host_band_gap_eV": 4.27, "stable_charges": [1, -1], "transition_levels": [{"charges": "+1/-1", "above_valence_band_eV": 3.6, "below_conduction_band_eV": 0.67}]}, "structure": {"cell": {"a": 8.65, "b": 3.183, "c": 8.791, "beta": 108.04}, "sites": [["Y", "2e", 0.0567, 0.25, 0.1948], ["Sc", "2e", 0.1676, 0.25, 0.5907], ["Sc", "2e", 0.4519, 0.25, 0.3308], ["Sc", "2e", 0.677, 0.25, 0.0091], ["O", "2e", 0.1179, 0.25, 0.9559], ["O", "2e", 0.3975, 0.25, 0.5584], ["O", "2e", 0.465, 0.25, 0.102], ["O", "2e", 0.7219, 0.25, 0.7703], ["O", "2e", 0.7949, 0.25, 0.2573], ["O", "2e", 0.9243, 0.25, 0.5924]], "relaxed_in": "r²SCAN", "starting_structure": "a calculated one from the Alexandria database"}, "ground_state": {"method": "r²SCAN", "program": "our DFT code", "energy_above_hull_meV_per_atom": 42, "magnetic_order": "none"}, "notes_on_the_results": {"notes": ["VASP then ran HSE06 on three of the defect's structures and on the perfect cell, with the atoms held. Those are the states that were stable in r²SCAN or might become so, and the hybrid hasn't tested any other charge. The valence-band top is the perfect cell's highest level, moved by r²SCAN's step from its k-point to the true top, and the gap of 4.3 eV is HSE06's by our DFT code.", "As the Fermi level rises through the gap, the defect's charge goes from +1 to −1. (+1/−1) lies 3.60 eV above the valence-band top and 0.67 eV below the conduction-band bottom. It takes more than one electron at once (negative U), and there the charge 0 lies 0.63 eV higher by a hydrogen-like estimate.", "Counting from the valence-band top, the study from r²SCAN's energies, in the same gap, has (+1/−1) at 3.48 eV.", "At a charge of +1, it has 1 O at 1.11 Å. At a charge of −1, it has 3 Sc at 1.96 to 1.99 Å and 5 O at 2.19 to 2.33 Å.", "HSE06 often makes so wide a gap too narrow, by a few tenths of an eV or, in the widest, by over 2 eV, so levels may lie further from one edge or both than is given, and one just inside the true gap may be missed."]}, "run_times": {"this_property": ["Our DFT code, r²SCAN single point (20 atoms, 48 k-points): 11 s on 4 vCPUs (Intel Xeon 6975P-C).", "Our DFT code, HSE06 single point (20 atoms, 30 k-points): 38 s on 16 vCPUs (Intel Xeon).", "Our DFT code, r²SCAN single point with band energies (20 atoms, 84 k-points, bands at 4 k-points): 5 s on 16 vCPUs (AMD EPYC).", "Our DFT code, r²SCAN DFPT Γ-point phonons, permittivity and Born charges with their ground state (20 atoms, 48 k-points, further k-points of its own for the field's response): 5 s on one H100 GPU.", "pydefect, finite-size charge corrections, 15 runs: 2 to 4 s each on 4 vCPUs, summing to 38 s.", "Its runs, timed or not, include those on the perfect crystal, and the semilocal search for the defect's structures."]}}